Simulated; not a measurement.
{"formula": "Ba6SbB3S12", "space_group": "P2_1/c", "property": "relaxed structure and ground state", "method": {"name": "r²SCAN+D3", "program": "dft", "in_general": "The crystal is relaxed with density functional theory in a plane-wave PAW code, using r²SCAN+D3, with spin. That is r²SCAN, a meta-GGA functional, with the D3(BJ) correction for dispersion forces. DFT starts from a learned potential's guess (PET-MAD or PET-OMat) where that lies near the starting structure, and from the starting structure too where the guess goes far. A few collinear magnetic orders are tried wherever a moment survives, and the relaxation keeps the starting symmetry unless such an order lowers it. All this is at 0 K, for perfectly ordered crystals, without zero-point energy, spin–orbit coupling or a Hubbard U. D3 adds an attraction between pairs of atoms, whose strength goes by their elements and their numbers of neighbours. It is used with Becke–Johnson damping and without its three-body term. D4 has one, but its pair terms differ too, since they depend on charges and have other fitted numbers. In the binding between layers, chains or molecules, that difference outweighed the triples in about half of 38 crystals that we compared. For some elements the pairs' strength can change abruptly with the number of neighbours, which put steps of up to 75 meV per atom in the energies of their measured crystals as we scaled the cells. Such steps turned up with Cr, Mn, Fe, Co, Ni, Ge, Mo, Tc, Ru, Pd, In, Sn, W, Re, Tl and Pb, though seldom with some of them."}, "structure": {"cell": {"a": 12.899, "b": 21.107, "c": 8.402, "beta": 101.69}, "sites": [["Ba", "4e", 0.0123, 0.1588, 0.3724], ["Ba", "4e", 0.1091, 0.6316, 0.6585], ["Ba", "4e", 0.2642, 0.0824, 0.0583], ["Ba", "4e", 0.2692, 0.0128, 0.5499], ["Ba", "4e", 0.3677, 0.6376, 0.4049], ["Ba", "4e", 0.4852, 0.6669, 0.9702], ["Sb", "4e", 0.2606, 0.2476, 0.2363], ["B", "4e", 0.0567, 0.0056, 0.7686], ["B", "4e", 0.2359, 0.7201, 0.0275], ["B", "4e", 0.4712, 0.5314, 0.7336], ["S", "4e", 0.0785, 0.0193, 0.2388], ["S", "4e", 0.0921, 0.0848, 0.7099], ["S", "4e", 0.1117, 0.2045, 0.0367], ["S", "4e", 0.1321, 0.7382, 0.3933], ["S", "4e", 0.165, 0.5483, 0.346], ["S", "4e", 0.2299, 0.6345, 0.0316], ["S", "4e", 0.2637, 0.1534, 0.4165], ["S", "4e", 0.3362, 0.5564, 0.7298], ["S", "4e", 0.3452, 0.7399, 0.6594], ["S", "4e", 0.4093, 0.2062, 0.1266], ["S", "4e", 0.4344, 0.4114, 0.3146], ["S", "4e", 0.4935, 0.5493, 0.2048]], "relaxed_in": "r²SCAN+D3", "starting_structure": "a measured one from the Crystallography Open Database", "before_relaxation": {"space_group": "P2_1/c", "cell": {"a": 12.925, "b": 21.139, "c": 8.419, "beta": 101.74}, "sites": [["Ba", "4e", 0.0126, 0.159, 0.3737], ["Ba", "4e", 0.1091, 0.6313, 0.6559], ["Ba", "4e", 0.2638, 0.0829, 0.0563], ["Ba", "4e", 0.2687, 0.0124, 0.5466], ["Ba", "4e", 0.3694, 0.6373, 0.403], ["Ba", "4e", 0.4865, 0.667, 0.9672], ["Sb", "4e", 0.2602, 0.2471, 0.2368], ["B", "4e", 0.0562, 0.0051, 0.7679], ["B", "4e", 0.2359, 0.7206, 0.0245], ["B", "4e", 0.4715, 0.5309, 0.734], ["S", "4e", 0.0785, 0.0196, 0.2357], ["S", "4e", 0.0914, 0.0843, 0.7092], ["S", "4e", 0.1116, 0.2049, 0.0375], ["S", "4e", 0.1332, 0.7378, 0.3924], ["S", "4e", 0.1647, 0.5492, 0.3426], ["S", "4e", 0.2311, 0.6351, 0.0287], ["S", "4e", 0.2633, 0.1532, 0.4149], ["S", "4e", 0.3364, 0.5559, 0.7263], ["S", "4e", 0.3461, 0.7396, 0.6566], ["S", "4e", 0.4083, 0.2063, 0.1268], ["S", "4e", 0.4335, 0.4127, 0.3144], ["S", "4e", 0.4939, 0.5497, 0.2012]]}}, "values": {"volume_Å3_per_atom": 25.45, "density_g_per_cm3": 4.04, "formation_energy_eV_per_atom": -1.667, "band_gap_eV": 2.84, "least_direct_gap_eV": 2.84, "magnetic_order": "none"}, "measured": ["The calculation began from the structure of COD 4342932 (Li et al., Inorganic Chemistry, 2015, doi:10.1021/acs.inorgchem.5b00189)."], "notes_on_the_results": {"notes": ["Relaxed Ba₆SbB₃S₁₂: space group P2_1/c, 88 atoms in the primitive cell, 25.45 Å³ per atom, 4.04 g/cm³", "Neighbours: Ba1 has 9 S at 3.10 to 3.68 Å. Ba2 has 9 S (8 at 3.18 to 3.36 and 1 at 3.81 Å) [1 more S at 4.40 Å]. Ba3 and Ba6 have 9 S at 3.16 to 3.50 Å. Ba4 has 8 S at 3.15 to 3.33 Å. Ba5 has 9 S at 3.09 to 3.69 Å. Sb has 3 S (2 at 2.45 and 1 at 2.49 Å) [SbS₃ trigonal pyramid]. B1, B2 and B3 have 3 S at 1.80 to 1.83 Å. S1, S2, S11 and S12 have 1 B at 1.81 to 1.83 Å and 4 Ba at 3.16 to 3.42 Å. S3, S7 and S10 have 1 Sb at 2.45 to 2.49 Å and 4 Ba at 3.17 to 3.48 Å. S4, S5, S6 and S8 have 1 B at 1.80 to 1.82 Å and 5 Ba at 3.10 to 3.69 Å. S9 has 1 B at 1.81 Å and 5 Ba (4 at 3.09 to 3.29 and 1 at 3.81 Å). The shortest Ba–B distance is 3.47 Å and Ba–Sb 3.80 Å.", "Formation energy: −1.667 eV per atom, from bcc Ba (space group Im-3m), rhombohedral Sb (space group R-3m), α-rhombohedral B (space group R-3m) and orthorhombic S₈ (space group Fddd).", "Magnetism: no moments survive from a start with parallel spins.", "Band gap (r²SCAN+D3): 2.84 eV, direct, at a point near k = (0.16, 0, −0.15). The valence bands are as high at a point near k = (0.22, 0, −0.38), to within 0.01 eV. Here k is in the reciprocal axes of the conventional cell."]}, "run_times": {"this_calculation": ["The learned potential PET-MAD, first guess at the structure, which DFT may not use (88 atoms): 20 s on 4 vCPUs (AMD EPYC).", "r²SCAN+D3 single point, 2 runs (88 atoms): 52 s (24 k-points) and 55 s (6 k-points, spin-polarised) on 16 vCPUs.", "r²SCAN+D3 relaxation (88 atoms, 6 k-points, 7 steps): 78 s on 16 vCPUs (Intel Xeon).", "r²SCAN+D3 single point with band energies, 3 runs (88 atoms, 6 k-points): from 85 s (bands at 42 k-points) to 99 s (bands at 27 k-points) on 16 vCPUs, summing to 4.7 min.", "s-dftd3, D3 dispersion energies at several volumes (88 atoms): 1 s on 4 vCPUs (AMD EPYC).", "Together these used 2.1 vCPU-hours."]}}